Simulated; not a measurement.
{"formula": "SnSb2Te4", "space_group": "R-3m", "property": "surface energy and band edges", "of": {"face": "(1 0 -1 10)", "termination": "Te, with Sb at 0.17 Å beneath it as cut"}, "method": {"name": "r²SCAN+rVV10 on a slab, with HSE06 for the band edges that are marked so", "program": "dft", "known_error": "In our tests on ten faces, ionisation energies were on average 0.4 eV off in HSE06 and 0.8 in r²SCAN, and up to 1.1 and 1.7 too low (MgO), and seven faces' affinities 0.3 and 0.4 eV off on average, and up to 0.9 and 1.2; the surface energy is untested."}, "notes": ["Layers, chains or molecules can stay where the learned potential left them, with forces under the limit, so the outer atoms' moves are unsure.", "The cut breaks 4.9 Sb–Te (3.00 to 3.19 Å) and 2.5 Sn–Te (3.13 Å) bonds per nm², for the two new faces together.", "The slab is bare and stoichiometric. A learned potential (PET-OMat) chose its cut and starting positions, from which r²SCAN+rVV10 relaxed it, with its middle held. A reconstruction may have been missed.", "The remaining notes are on the crystal's structure and ground state.", "Without spin–orbit coupling, a narrow gap in r²SCAN+rVV10 of a compound of Sb, Te, Hg or Tl can be too wide as well as too narrow.", "With spin–orbit coupling a gap in r²SCAN+rVV10 is usually too narrow, so it needn't be nearer the real one than the gap without."], "caution": "Some of these results are doubtful; see the notes after them.", "structure": {"cell": {"a": 4.337, "c": 41.917}, "sites": [["Sn", "3a", 0, 0, 0], ["Sb", "6c", 0, 0, 0.4254], ["Te", "6c", 0, 0, 0.1317], ["Te", "6c", 0, 0, 0.2884]], "relaxed_in": "r²SCAN+rVV10", "starting_structure": "a calculated one from the Materials Project", "slab": {"atoms": 42, "thickness_A": 16.8, "surface_cell": {"a": 4.34, "b": 18.76, "gamma": 90.0}}}, "values": {"surface_energy_J_per_m2": 0.33, "ionisation_energy_eV": 4.41, "electron_affinity_eV": 4.07, "ionisation_energy_hse06_eV": 4.46, "electron_affinity_hse06_eV": 4.0, "gap_at_face_eV": 0.34, "tensile_surface_stress_averaged_over_directions_N_per_m": 0.0, "outer_atoms_move_out_from_slab_middle_A": {"Te": -0.11}}, "ground_state": {"method": "r²SCAN+rVV10", "program": "dft", "energy_above_hull_meV_per_atom": 1, "magnetic_order": "none"}, "notes_on_the_results": {"notes": ["The surface stress isn't converged with thickness: a thinner slab gives -0.2 N/m.", "The values leave out spin–orbit coupling, which takes the crystal's gap from 0.34 to 0.00 eV, and can move both band edges. If it inverts the bands, the real face may have states that cross the gap."]}, "run_times": {"this_property": ["The learned potential PET-OMat, first guess at the structure, which DFT may not use (7 atoms): 9 s on 4 vCPUs (AMD EPYC).", "The learned potential PET-OMat, screening and relaxations of candidate slabs, 3 runs (at most 128 atoms): from 46 s (1 face) to 1.9 min (15 faces) on 16 vCPUs, summing to 3.8 min.", "r²SCAN+rVV10 relaxation in a fixed cell (7 atoms, 36 k-points, cell with vacuum, 4 steps): 6 s on 4 vCPUs (AMD EPYC 9R45).", "r²SCAN+rVV10 relaxation in a fixed cell, 7 runs (cell with vacuum): from 8 s (14 atoms, 36 k-points, 4 steps) to 2.4 min (84 atoms, 6 k-points, 6 steps) on 16 vCPUs (AMD EPYC), summing to 8.7 min.", "r²SCAN+rVV10 single point, 6 runs: from 7 s (7 atoms, 49 k-points, cell with vacuum) to 24 s (28 atoms, 4 k-points, cell with vacuum) on 4 vCPUs, summing to 84 s.", "r²SCAN+rVV10 single point, 10 runs: from 12 s (28 atoms, 8 k-points, cell with vacuum) to 1.9 min (84 atoms, 8 k-points, cell with vacuum) on 16 vCPUs (AMD EPYC), summing to 6.6 min.", "r²SCAN+rVV10 single point with band energies, 4 runs (cell with vacuum): from 10 s (14 atoms, 49 k-points, bands at 16 k-points) to 4.1 min (84 atoms, 8 k-points, bands at 14 k-points) on 16 vCPUs (AMD EPYC), summing to 6.4 min.", "r²SCAN+rVV10 single point with band energies (7 atoms, 100 k-points, bands at 1 k-point): 8 s on 4 vCPUs (AMD EPYC).", "HSE06 single point with band energies (7 atoms, 100 k-points, bands at 7 k-points): 59 s on 16 vCPUs (Intel Xeon Platinum 8375C).", "HSE06 single point, 3 runs (cell with vacuum): from 26 s (7 atoms, 16 k-points) to 2.7 h (28 atoms, 8 k-points) on 16 vCPUs (AMD EPYC), summing to 3.0 h.", "HSE06 single point (56 atoms, 4 k-points, cell with vacuum): 1.8 h on 32 vCPUs (Intel Xeon).", "Together these used 114 vCPU-hours.", "These runs were for 4 cuts of its faces together."]}}